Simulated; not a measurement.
{"formula": "Sr3AlO", "space_group": "Pm-3m", "property": "relaxed structure and formation energy", "method": {"name": "r²SCAN+rVV10", "program": "dft", "known_error": "On compounds with a large volume per atom in our tests, it missed measured formation enthalpies by 0.06 eV per atom and volumes by 1.7% on average. Its competing phases and elements may have used one too. Put on one zero, their energies agreed within 0.13 meV per atom in nine of ten, but about one magnetic run in fifty ended in another state."}, "notes": ["A learned potential took the relaxation's first steps, and DFT finished it. No distortion of lower symmetry was looked for, except any that an order of spins or orbitals brings, so the crystal may be unstable against one.", "The hull is built from a list of measured and predicted phases of these elements, in the same method. Most of those were relaxed by a learned potential and then loosely by DFT, which in a few left the potential's cell as it was.", "The states at the Fermi level are averaged over about 0.1 eV.", "Our list of phases has no other structure of this formula, so none was compared.", "r²SCAN+rVV10 can give a metal moments that are too large, or that the real one lacks, and can choose the wrong order."], "caution": "Some of these results are doubtful; see the notes after them.", "structure": {"cell": {"a": 5.149}, "sites": [["Sr", "3c", 0, 0.5, 0.5], ["Al", "1a", 0, 0, 0], ["O", "1b", 0.5, 0.5, 0.5]], "relaxed_in": "r²SCAN+rVV10", "before_relaxation": {"source": "a calculated one from the Alexandria database", "space_group": "Pm-3m", "cell": {"a": 5.195}, "sites": [["Sr", "3c", 0, 0.5, 0.5], ["Al", "1a", 0, 0, 0], ["O", "1b", 0.5, 0.5, 0.5]]}}, "values": {"formation_energy_eV_per_atom": -1.308, "energy_above_hull_meV_per_atom": 14, "cohesive_energy_eV_per_atom": 3.79, "band_gap_eV": 0.0, "states_at_fermi_level_per_eV_per_atom": 0.39, "unenhanced_sommerfeld_coefficient_mJ_per_K2_per_mol_of_atoms": 0.93, "density_g_per_cm3": 3.72, "volume_Å3_per_atom": 27.31, "magnetic_order": "antiferromagnetic", "kind_of_order_is_decided_in_this_method": true, "net_moment_μB_per_formula_unit": 0.0, "dimensions_of_bonding": 3, "is_polar": false, "nearest_neighbours_Å": {"Sr–O": 2.57, "Sr–Al": 3.64}, "neighbours": {"Sr": "2 O at 2.57 Å (180° apart), 8 Sr at 3.64 Å and 4 Al at 3.64 Å", "Al": "12 Sr at 3.64 Å [cuboctahedron]", "O": "6 Sr at 2.57 Å [OSr₆ octahedron]"}, "lowest_mixture_of_other_formulas": [{"formula": "Sr8Al7", "space_group": "P2_13", "share_of_atoms": 0.429, "formation_energy_eV_per_atom": -0.245, "structure_is_from": "the Materials Project"}, {"formula": "SrO", "space_group": "Fm-3m", "share_of_atoms": 0.4, "formation_energy_eV_per_atom": -3.043, "structure_is_from": "the Materials Project"}, {"formula": "Sr", "share_of_atoms": 0.171}], "energy_above_that_mixture_meV_per_atom": 14}, "notes_on_the_results": {"notes": ["The formation energy is relative to fcc Sr (ferromagnetic in r²SCAN+rVV10, unlike the real metal; the moments lower it by about 8 meV per atom), fcc Al and O₂ molecules.", "The relaxed crystal is itself among the listed phases, one from Alexandria.", "In its magnetic order, a distortion strains the crystal by up to 1.5% and shifts atoms by up to 0.01 Å, which is averaged out in the structure that is given."]}, "run_times": {"relaxation_and_ground_state": ["The learned potential PET-MAD, first guess at the structure, which DFT may not use (5 atoms): 10 s on 4 vCPUs (Intel Xeon).", "r²SCAN+rVV10 single point, 6 runs: from 5 s (5 atoms, 256 k-points, spin-polarised, light settings) to 12 s (10 atoms, 128 k-points, spin-polarised, light settings) on 4 vCPUs (AMD EPYC), summing to 49 s.", "r²SCAN+rVV10 single point, 2 runs (20 atoms, 64 k-points, spin-polarised, light settings): 7 to 8 s each on 16 vCPUs (AMD EPYC).", "r²SCAN+rVV10 relaxation, 7 runs (spin-polarised): from 7 s (5 atoms, 7×7×7 k-mesh, 4 steps) to 22 s (20 atoms, 72 k-points, 6 steps) on 16 vCPUs (AMD EPYC), summing to 85 s.", "r²SCAN+rVV10 single point with band energies (20 atoms, 256 k-points, bands at 62 k-points, spin-polarised): 33 s on 16 vCPUs (AMD EPYC).", "Together these used 39 vCPU-minutes."]}}